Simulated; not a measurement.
{"formula": "GaN", "space_group": "P6_3mc", "property": "a dopant's or impurity's charge states, levels and formation energy", "of": {"defect": "Ru on Ga's site"}, "series": ["Guests on Ga's site in GaN (P6_3mc)", "Ru on Ga's site in different crystals"], "results": {"r²SCAN": {"method": {"name": "r²SCAN supercell at one k-point, searched from several starting structures in PBEsol, corrected for its size, and set against HSE06's band edges, with the energies of the states that are stable or nearly so from a larger supercell of 140 atoms", "program": "VASP 6.6.1 for the supercells and the alignment of the band edges, and our DFT code for the host's permittivities, gap in HSE06 and competing phases, with our own scripts for the search, the relaxations and the size correction", "known_error": "As it's run here, against 33 measured levels of 4d and 5d metals on a site (21 in Si or Ge), this method was 0.18 eV off on average, or 14% of the gap (35% at worst), and mostly too high, where guessing mid-gap is 26% off. Any that it didn't find in the gap (5) count as at its edge. That passed our mark. The tests of the method as it's run here weren't blind: the calculation, and our rules for which values count, were refined after results on those cases had been seen, though nothing was fitted to them. Formation energies were checked only for 8 interstitial 3d metals in Si, and were 0.43 eV (16%) from measured ones on average, and mostly too low.", "formation_energies": "They are VASP's, all lowered by 0.04 eV, which is our DFT code's difference from it on single points at a charge of +1, each with its own elements. That is because VASP's PAW files here are lighter. At a charge of +3 the shifted energy still lies about 0.12 eV above our DFT code's."}, "values": {"host_band_gap_in_HSE06_eV": 3.21, "stable_charges": [3, 2, 1, 0], "further_charges_may_be_stable": true, "transition_levels": [{"charges": "+3/+2", "above_valence_band_eV": 0.15, "below_conduction_band_eV": 3.06}, {"charges": "+2/+1", "above_valence_band_eV": 0.71, "below_conduction_band_eV": 2.5}, {"charges": "+1/0", "rests_on": "the carrier's orbital in the distorted cell without it, which avoids self-interaction", "above_valence_band_eV": 2.36, "below_conduction_band_eV": 0.86, "kind": "electron localised at the defect"}], "formation_energy_with_fermi_level_at_valence_band_top_eV": {"+3": 1.88, "+2": 2.02, "+1": 2.73, "0": 5.09, "-1": 8.42, "-2": 12.26}, "formation_energy_with_fermi_level_in_mid_gap_eV": 4.34, "growth_for_these_energies": {"favours_the_defect": "most", "chemical_potentials_from_elements_at_0_K_eV": {"Ru": -0.79, "Ga": -0.27}, "in_equilibrium_with": ["N₂ gas at 1000 K and 1 bar", "solid RuGa₃ from the Materials Project"]}, "unpaired_electrons": {"+3": 2, "+2": 1, "+1": 0, "0": 1}, "capture_of_a_carrier": {"charge_before": 0, "captures": "hole", "zero_phonon_line_eV": 2.36, "relaxation_energy_eV": 0.55, "mean_phonon_energy_meV": 71, "huang_rhys_factor": 7.7, "classical_barrier_to_nonradiative_capture_eV": 1.49, "emission_peak_if_radiative_eV": 1.81, "emission_width_at_300_K_eV": 0.5}}, "bader_charges": {"method": "Bader's partition of r²SCAN's density in our DFT code, on VASP's structures and spins, in units of e. They are usually much smaller than formal charges.", "by_the_cell's_charge": {"+3": {"guest": 1.62, "atom_that_it_replaces": 1.67, "nearest_neighbours": [{"element": "N", "count": 4, "mean_charge": -1.32, "in_the_perfect_crystal": -1.67}]}, "+2": {"guest": 1.47, "atom_that_it_replaces": 1.67, "nearest_neighbours": [{"element": "N", "count": 4, "mean_charge": -1.38, "in_the_perfect_crystal": -1.67}]}, "+1": {"guest": 1.28, "atom_that_it_replaces": 1.67, "nearest_neighbours": [{"element": "N", "count": 4, "mean_charge": -1.45, "in_the_perfect_crystal": -1.67}]}}}, "second_code": {"method": "Our DFT code repeated the stable states in r²SCAN as single points on VASP's structures and spins, with its own PAW files and its own energies of the elements. It then searched each for a lower electronic state, with the spin free and the atoms held. The structures, the band edges, any change in a larger supercell and any hydrogen-like estimate are taken from the first calculation, so those aren't checked. For a localised carrier only the closed shell at its structure was repeated, since its energy is taken from that.", "levels_above_valence_band": {"(+3/+2)": {"VASP_eV": 0.15, "dft_eV": 0.21, "difference_as_percent_of_the_gap": 1.8}, "(+2/+1)": {"VASP_eV": 0.71, "dft_eV": 0.76, "difference_as_percent_of_the_gap": 1.7}, "(+1/0)": {"VASP_eV": 2.36, "dft_eV": 2.37, "difference_as_percent_of_the_gap": 0.3}}, "formation_energy_from_the_elements_in_mid_gap": {"VASP_eV": 3.86, "dft_eV": 3.82, "difference_as_percent": -1.1}, "search_by_charge": {"+3": "It found no state more than 0.05 eV lower.", "+2": "It found no state more than 0.05 eV lower.", "+1": "It found no state more than 0.05 eV lower."}}, "g0w0": {"method": "Our DFT code ran G₀W₀ from r²SCAN, without spin–orbit coupling, on the host's own cell, with a k-mesh of 5×5×3, and on the defect's closed shells, with the supercell's 72 sites and one k-point. A closed shell's quasiparticle gives the level with the atoms held, and our own code corrects that for the cell's size, taking its charge as a point. VASP's energy of the relaxation that follows is added where an electron leaves, and subtracted where one arrives. A level that takes several electrons at once is the mean of its steps. These levels weren't converged in the cell's size or checked against measurements, and a d or f level can depend strongly on the functional from which G₀W₀ starts.", "host's_gap_eV": 3.54, "levels": {"(+2/+1)": {"r²SCAN's_level_as_percent_of_HSE06's_gap": 22, "G₀W₀'s_level_above_its_valence_band_eV": 0.85, "as_percent_of_its_gap": 24, "steps": [{"from_charge": 1, "to_charge": 2, "G₀W₀'s_level_with_the_atoms_held_eV": 0.34, "r²SCAN's_relaxation_energy_eV": 0.5, "change_in_a_larger_supercell_eV": 0.01}]}}}}, "HSE06": {"method": {"name": "HSE06 supercell at one k-point, with the atoms relaxed from where r²SCAN left them after a search in PBEsol, and corrected for its size, with r²SCAN's changes of energy in a larger supercell of 140 atoms", "program": "Our DFT code, after the semilocal runs in VASP 6.6.1, with our own scripts for the search, the relaxations and the size correction", "known_error": "As it's run here, against 33 measured levels of 4d and 5d metals on a site (21 in Si or Ge), this method was 0.12 eV off on average, or 10% of the gap (32% at worst), and mostly too high, where guessing mid-gap is 26% off. Any that it didn't find in the gap (6) count as at its edge. That passed our mark. The tests of the method as it's run here weren't blind: the calculation, and our rules for which values count, were refined after results on those cases had been seen, though nothing was fitted to them."}, "values": {"host_band_gap_eV": 3.21, "stable_charges": [2, 1, 0, -1], "further_charges_may_be_stable": true, "transition_levels": [{"charges": "+2/+1", "above_valence_band_eV": 0.49, "below_conduction_band_eV": 2.72}, {"charges": "+1/0", "above_valence_band_eV": 2.47, "below_conduction_band_eV": 0.75}, {"charges": "0/-1", "above_valence_band_eV": 2.92, "below_conduction_band_eV": 0.3}], "capture_of_a_carrier": {"charge_before": 0, "captures": "hole", "zero_phonon_line_eV": 2.47, "relaxation_energy_eV": 0.62, "mean_phonon_energy_meV": 74, "huang_rhys_factor": 8.3, "classical_barrier_to_nonradiative_capture_eV": 1.38, "emission_peak_if_radiative_eV": 1.85, "emission_width_at_300_K_eV": 0.53}}}, "DD-RSH-CAM": {"method": {"name": "DD-RSH-CAM supercell at one k-point, with the atoms relaxed from where r²SCAN left them after a search in PBEsol, and corrected for its size, with r²SCAN's changes of energy in a larger supercell of 140 atoms", "program": "Our DFT code, after the semilocal runs in VASP 6.6.1, with our own scripts for the search, the relaxations and the size correction", "known_error": "As it's run here, against 31 measured levels of 4d and 5d metals on a site (21 in Si or Ge), this method was 0.17 eV off on average, or 13% of the gap (32% at worst), and mostly too high, where guessing mid-gap is 25% off. Any that it didn't find in the gap (6) count as at its edge. That passed our mark. It gave no value for 2 more. The tests of the method as it's run here weren't blind: the calculation, and our rules for which values count, were refined after results on those cases had been seen, though nothing was fitted to them."}, "values": {"host_band_gap_eV": 3.63, "stable_charges": [3, 2, 1, 0, -1], "further_charges_may_be_stable": true, "transition_levels": [{"charges": "+3/+2", "above_valence_band_eV": 0.2, "below_conduction_band_eV": 3.43}, {"charges": "+2/+1", "above_valence_band_eV": 0.76, "below_conduction_band_eV": 2.88}, {"charges": "+1/0", "above_valence_band_eV": 2.77, "below_conduction_band_eV": 0.87}, {"charges": "0/-1", "above_valence_band_eV": 3.01, "below_conduction_band_eV": 0.62}], "capture_of_a_carrier": {"charge_before": 0, "captures": "hole", "zero_phonon_line_eV": 2.77, "relaxation_energy_eV": 0.66, "mean_phonon_energy_meV": 75, "huang_rhys_factor": 8.8, "classical_barrier_to_nonradiative_capture_eV": 1.69, "emission_peak_if_radiative_eV": 2.11, "emission_width_at_300_K_eV": 0.55}}}}, "agreement": "The functionals r²SCAN, HSE06 and DD-RSH-CAM agree that this defect can turn positive (a donor level), but not on whether it can also turn negative (an acceptor level): in r²SCAN it is stable at a charge of +3, +2, +1 and 0; in HSE06 at +2, +1, 0 and −1; in DD-RSH-CAM at +3, +2, +1, 0 and −1. A level counts here however deep it is, and needn't dope the crystal. Further charges may be stable in each. Of the levels that can be compared, (0/−1) differs most: HSE06 and DD-RSH-CAM put it 91% and 83% of the way up their gaps, and differ by 8% of the gap. These results aren't independent: the hybrids start from r²SCAN's structures and spins, or from each other's, and try no other charge, and r²SCAN takes HSE06's band edges.", "formation_energy_from_the_elements_in_mid_gap": {"about": "The guest comes from its element at 0 K, and any atom that it replaces returns to its own, so no compound limits their chemical potentials. The Fermi level is in the middle of HSE06's gap, and each method has its own lowest charge there. The elements have r²SCAN's structures and magnetic orders in each method, but for weak moments and moves worth under 0.05 eV, and any change that r²SCAN found in a larger supercell is added in each. Unless it's noted otherwise, the r²SCAN and rev-vdW-DF2 values are VASP's, shifted by our DFT code's difference from it on single points in r²SCAN. The HSE06 value comes from the same code and supercells as its levels, with no dispersion forces. The rev-vdW-DF2 value comes from single points in VASP on r²SCAN's structures and spins, at each charge within 0.5 eV of the lowest in r²SCAN. HSE06's and rev-vdW-DF2's formation energies haven't been checked against measurements. HSE06's value rests on elemental Ru, and a hybrid is poorly suited to a metal with partly filled d bands.", "r²SCAN": {"program": "VASP, shifted towards our DFT code", "charge": 1, "energy_eV": 3.82}, "HSE06": {"program": "our DFT code", "charge": 1, "energy_eV": 3.56, "by_charge_with_fermi_level_at_valence_band_top_eV": {"+2": 1.46, "+1": 1.95, "0": 4.42, "−1": 7.33}}, "rev-vdW-DF2": {"program": "VASP, shifted towards our DFT code", "charge": 1, "energy_eV": 3.89}, "agreement": {"on_the_sign": "they agree", "spread_eV": 0.33, "spread_as_percent_of_the_mean_size": 9}}, "explaining_quantities": {"about": "These are for the first supercell, and the charges that came out stable, except those whose energy is only an estimate. Each functional relaxes from the last one's structure, and stops once it's predicted to gain under 8 meV more (16 in r²SCAN, after its first step), so distances may be a few hundredths of an Å off its own minimum, or still the last one's. One k-point can split bonds that should be equal, by as much as 6% for a soft centre in a narrow gap, and so a splitting of that size doesn't show a real distortion. A guest's move off its site may be false too. Orbitals are Kohn–Sham ones at the supercell's one k-point, which misses the band edges, and count from that functional's own valence-band top with no correction for the cell's charge, so they aren't transition levels. The nearest atoms needn't all be bonded.", "host_band_edges_on_r²SCAN's_structure_with_the_mean_potentials_aligned": {"r²SCAN": {"valence_band_top_eV": 0.0, "conduction_band_bottom_eV": 2.33}, "HSE06": {"valence_band_top_eV": -0.56, "conduction_band_bottom_eV": 2.65}}, "host_static_permittivity_in_r²SCAN_principal_values": [9.6, 9.6, 10.6], "r²SCAN": {"moments_and_shares": "within VASP's atomic spheres", "nearest_atoms_of_the_replaced_atom_Å": {"N": [1.95, 1.95, 1.95, 1.95]}, "by_charge": {"+3": {"nearest_atoms_Å": {"N": [1.88, 1.88, 1.89, 1.89]}, "guest_off_its_site_Å": 0.05, "largest_move_of_a_host_atom_Å": 0.11, "the_cell's_moment_μB": 2, "moment_on_the_guest_μB": 1.08, "highest_filled_orbital": {"eV": -0.29, "percent_on_the_guest": 2}, "lowest_empty_orbital": {"eV": 0.32, "percent_on_the_guest": 57}}, "+2": {"nearest_atoms_Å": {"N": [1.9, 1.92, 1.93, 1.95]}, "guest_off_its_site_Å": 0.08, "largest_move_of_a_host_atom_Å": 0.08, "the_cell's_moment_μB": 1, "moment_on_the_guest_μB": 0.61, "highest_filled_orbital": {"eV": 0.26, "percent_on_the_guest": 59}, "lowest_empty_orbital": {"eV": 0.67, "percent_on_the_guest": 60}}, "+1": {"nearest_atoms_Å": {"N": [1.95, 1.96, 1.96, 2.01]}, "guest_off_its_site_Å": 0.08, "largest_move_of_a_host_atom_Å": 0.05, "the_cell's_moment_μB": 0, "highest_filled_orbital": {"eV": 0.68, "percent_on_the_guest": 63}, "lowest_empty_orbital": {"eV": 2.31, "percent_on_the_guest": 62}}, "0": {"nearest_atoms_Å": {"N": [2.0, 2.01, 2.02, 2.05]}, "guest_off_its_site_Å": 0.14, "largest_move_of_a_host_atom_Å": 0.16, "percent_of_the_trapped_carrier_on_the_guest": 64}}}, "HSE06": {"moments_and_shares": "Hirshfeld's and Voronoi's, in our DFT code", "nearest_atoms_of_the_replaced_atom_Å": {"N": [1.95, 1.95, 1.95, 1.95]}, "by_charge": {"+2": {"nearest_atoms_Å": {"N": [1.88, 1.9, 1.9, 1.93]}, "guest_off_its_site_Å": 0.07, "largest_move_of_a_host_atom_Å": 0.09, "the_cell's_moment_μB": 1, "moment_on_the_guest_μB": 0.62, "highest_filled_orbital": {"eV": 0.01, "percent_on_the_guest": 40}, "lowest_empty_orbital": {"eV": 1.63, "percent_on_the_guest": 52}}, "+1": {"nearest_atoms_Å": {"N": [1.92, 1.93, 1.93, 1.98]}, "guest_off_its_site_Å": 0.08, "largest_move_of_a_host_atom_Å": 0.05, "the_cell's_moment_μB": 0, "highest_filled_orbital": {"eV": 0.42, "percent_on_the_guest": 46}, "lowest_empty_orbital": {"eV": 3.35, "percent_on_the_guest": 45}}, "0": {"nearest_atoms_Å": {"N": [1.99, 2.02, 2.02, 2.04]}, "guest_off_its_site_Å": 0.11, "largest_move_of_a_host_atom_Å": 0.14, "the_cell's_moment_μB": 1, "moment_on_the_guest_μB": 0.68, "highest_filled_orbital": {"eV": 1.86, "percent_on_the_guest": 47}, "lowest_empty_orbital": {"eV": 3.77, "percent_on_the_guest": 49}}, "-1": {"nearest_atoms_Å": {"N": [2.12, 2.12, 2.15, 2.15]}, "guest_off_its_site_Å": 0.08, "largest_move_of_a_host_atom_Å": 0.24, "the_cell's_moment_μB": 4, "moment_on_the_guest_μB": 2.93, "highest_filled_orbital": {"eV": 1.7, "percent_on_the_guest": 43}, "lowest_empty_orbital": {"eV": 4.02, "percent_on_the_guest": 73}}}}, "DD-RSH-CAM": {"moments_and_shares": "Hirshfeld's and Voronoi's, in our DFT code", "nearest_atoms_of_the_replaced_atom_Å": {"N": [1.95, 1.95, 1.95, 1.95]}, "by_charge": {"+3": {"nearest_atoms_Å": {"N": [1.85, 1.85, 1.85, 1.85]}, "guest_off_its_site_Å": 0.04, "largest_move_of_a_host_atom_Å": 0.14, "the_cell's_moment_μB": 2, "moment_on_the_guest_μB": 1.18, "highest_filled_orbital": {"eV": -0.35, "percent_on_the_guest": 0}, "lowest_empty_orbital": {"eV": 1.99, "percent_on_the_guest": 49}}, "+2": {"nearest_atoms_Å": {"N": [1.87, 1.89, 1.89, 1.92]}, "guest_off_its_site_Å": 0.07, "largest_move_of_a_host_atom_Å": 0.09, "the_cell's_moment_μB": 1, "moment_on_the_guest_μB": 0.67, "highest_filled_orbital": {"eV": -0.09, "percent_on_the_guest": 35}, "lowest_empty_orbital": {"eV": 2.4, "percent_on_the_guest": 53}}, "+1": {"nearest_atoms_Å": {"N": [1.92, 1.93, 1.94, 1.98]}, "guest_off_its_site_Å": 0.07, "largest_move_of_a_host_atom_Å": 0.05, "the_cell's_moment_μB": 0, "highest_filled_orbital": {"eV": 0.24, "percent_on_the_guest": 40}, "lowest_empty_orbital": {"eV": 4.04, "percent_on_the_guest": 43}}, "0": {"nearest_atoms_Å": {"N": [1.98, 2.02, 2.02, 2.03]}, "guest_off_its_site_Å": 0.11, "largest_move_of_a_host_atom_Å": 0.13, "the_cell's_moment_μB": 1, "moment_on_the_guest_μB": 0.71, "highest_filled_orbital": {"eV": 1.72, "percent_on_the_guest": 44}, "lowest_empty_orbital": {"eV": 4.49, "percent_on_the_guest": 45}}, "-1": {"nearest_atoms_Å": {"N": [2.1, 2.11, 2.18, 2.18]}, "guest_off_its_site_Å": 0.15, "largest_move_of_a_host_atom_Å": 0.26, "the_cell's_moment_μB": 4, "moment_on_the_guest_μB": 3.03, "highest_filled_orbital": {"eV": 1.6, "percent_on_the_guest": 71}, "lowest_empty_orbital": {"eV": 4.82, "percent_on_the_guest": 6}}}}}, "structure": {"host": {"relaxed_in": "r²SCAN", "relaxed_by": "our DFT code", "cell": {"a": 3.184, "c": 5.184}, "sites": [["Ga", "2b", "1/3", "2/3", 0], ["N", "2b", "1/3", "2/3", 0.3768]], "starting_structure": "a calculated one from the Materials Project"}, "defect_in_r²SCAN": {"supercell_vectors_Å": [[9.552, 0.0, 0.0], [4.776, 8.272, 0.0], [0.0, 0.0, 10.369]], "the_16_nearest_atoms_from_the_guest_by_charge_Å": {"+3": [["N", 1.57, -0.88, -0.58], ["N", 0.02, 1.79, -0.58], ["N", 0.0, 0.0, 1.89], ["N", -1.56, -0.9, -0.58], ["N", 0.0, 0.0, -3.19], ["Ga", -1.6, -0.92, -2.65], ["Ga", 1.61, -0.92, -2.65], ["Ga", 0.01, 1.85, -2.65], ["Ga", -3.24, 0.05, 0.07], ["Ga", -1.58, -2.83, 0.07], ["Ga", -1.65, 2.8, 0.07], ["Ga", 1.6, -2.83, 0.07], ["Ga", 3.26, 0.05, 0.07], ["Ga", 1.68, 2.8, 0.07], ["Ga", -1.66, -0.96, 2.66], ["Ga", 0.01, 1.92, 2.66]], "+2": [["N", -1.58, -0.91, -0.54], ["N", 1.62, -0.86, -0.58], ["N", 0.06, 1.84, -0.58], ["N", 0.02, 0.01, 1.95], ["N", 0.02, 0.01, -3.15], ["Ga", -1.59, -0.92, -2.6], ["Ga", 1.63, -0.91, -2.59], ["Ga", 0.02, 1.86, -2.59], ["Ga", -1.56, -2.81, 0.09], ["Ga", -3.22, 0.06, 0.09], ["Ga", 1.63, -2.79, 0.09], ["Ga", -1.61, 2.8, 0.09], ["Ga", 1.67, 2.8, 0.1], ["Ga", -1.62, -0.93, 2.67], ["Ga", 3.26, 0.06, 0.1], ["Ga", 1.65, -0.93, 2.66]], "+1": [["N", -1.62, -0.93, -0.57], ["N", 1.63, -0.92, -0.57], ["N", 0.02, 1.88, -0.57], ["N", 0.01, 0.0, 2.01], ["N", 0.01, 0.0, -3.13], ["Ga", 0.01, 1.86, -2.55], ["Ga", 1.61, -0.92, -2.56], ["Ga", -1.6, -0.93, -2.56], ["Ga", -3.21, 0.03, 0.1], ["Ga", -1.58, -2.79, 0.1], ["Ga", 1.61, -2.79, 0.1], ["Ga", -1.61, 2.79, 0.1], ["Ga", 3.23, 0.03, 0.1], ["Ga", 1.64, 2.78, 0.1], ["Ga", -1.6, -0.93, 2.67], ["Ga", 1.62, -0.92, 2.67]], "0": [["N", -1.66, -1.0, -0.53], ["N", -0.07, 1.94, -0.53], ["N", 1.63, -1.07, -0.54], ["N", -0.04, -0.03, 2.05], ["N", -0.04, -0.04, -3.07], ["Ga", -0.05, 1.83, -2.48], ["Ga", 1.57, -1.0, -2.48], ["Ga", -1.64, -0.98, -2.48], ["Ga", 1.56, 2.74, 0.14], ["Ga", 3.15, -0.07, 0.13], ["Ga", -1.66, 2.74, 0.14], ["Ga", -3.22, -0.04, 0.14], ["Ga", 1.55, -2.84, 0.14], ["Ga", -0.05, 1.79, 2.71], ["Ga", -1.62, -2.81, 0.14], ["Ga", 1.54, -0.97, 2.7]]}}}, "notes": {"on all the methods": ["Charges from +3 to −3 were calculated, in a supercell of 72 atoms whose images lie 9.6 Å apart. There, at one mean-value k-point, away from Γ, VASP relaxed 66 defect structures with PBEsol, and then, with r²SCAN, the best at each charge that the defect held. A relaxation stops, often at its first step in the second functional, once it is predicted to gain under 4 meV more in the first or 8 meV in the second (16 after its first step), and that gain is counted. One that runs out of steps may have up to 50 meV left. The size correction (after Kumagai and Oba) uses a static permittivity of 9.6 to 10.6 by axis. Of the structures in PBEsol, 28 began from random distortions, at charges of +3, +2, +1, 0 and −1. Where PBEsol left other forms near the best there, the lowest few were relaxed in r²SCAN too. Last, four in PBEsol began from the best structure of a nearby charge. That stage found no clearly lower state that is counted.", "Only the nearest neighbours are listed, so longer bonds may be left out.", "Every value leaves out spin–orbit coupling, which in r²SCAN hardly changes the host's gap.", "The host was relaxed with its symmetry kept. On a coarser k-mesh that both codes took, VASP's gap with the supercell's PAW files differs from our DFT code's in HSE06 by −0.009 eV (−0.3%), and in DD-RSH-CAM by −0.003 eV (−0.1%).", "DD-RSH-CAM's share of exact exchange comes from the electronic permittivity in r²SCAN, and wasn't made self-consistent. Fitted to the screening in the random-phase approximation on r²SCAN's bands, its inverse range is 1.44 Å⁻¹.", "The search can still miss a lower structure. In 91 settled defects of a random sample, twelve further random starting structures at each charge that they held lowered the least energy at some Fermi level by over 0.1 eV in 11, in r²SCAN's first supercell. The median of those falls was 0.4 eV (17% of the gap), and the largest 1.9 eV. Counting unstable charges too, 27 of 424 states fell by over 0.1 eV. This record's values include no such further random structures.", "To scale any error here, 0.1 eV is 3.1% of this crystal's gap in HSE06. The tests and other runs of ours that the methods' notes cite mostly used earlier builds of the programs."], "on r²SCAN": ["Aligned by the mean electrostatic potential, HSE06's valence-band top lies 0.56 eV below r²SCAN's, and its conduction-band bottom 0.32 eV above r²SCAN's, whose gap is 2.33 eV with the supercell's settings. Unless it is said below, a deep level stays put while those edges move, so its depth changes by that edge's shift.", "With r²SCAN, VASP also relaxed the states that are stable or nearly so in a larger supercell, of 140 atoms whose images lie 12.2 Å apart, and corrected them likewise. That changed their energies by −0.04 eV at +3, +0.12 eV at +2, +0.13 eV at +1, +0.13 eV at 0, +0.18 eV at 0 with the electron trapped and −0.02 eV at −1. The results include those changes, while the structures and the relaxation that follows a capture are the first cell's. Any other charge takes the change of the nearest one that was repeated without a trapped carrier. Counting from the valence-band top, the first cell alone gave (+2/+1) at 0.70 eV; (+1/0) at 2.30 eV. A still larger cell might move (+3/+2) and the formation energy by up to as much again, either way.", "At the level (+1/0) the electron is localised on a single Ru (one with 4 N neighbours). Its energy is taken from the orbital that it fills, in the distorted cell with that orbital empty, since r²SCAN would spread it out, and moves with the conduction-band bottom from r²SCAN to HSE06. It isn't known whether the defect can turn negative, since no starting structure put a second electron into the first one's distortion.", "At a charge of +1, it has 4 N at 1.95 to 2.01 Å, where Ga had 4 N at 1.95 Å. At a charge of +2, with one unpaired electron and 66% of the atoms' spin on one Ru, it has 4 N at 1.90 to 1.95 Å, where Ga had 4 N at 1.95 Å. At a charge of +3, with two unpaired electrons and 60% of the atoms' spin on one Ru, it has 4 N at 1.89 Å, where Ga had 4 N at 1.95 Å. At a charge of 0 the defect has the localised electron. 64% of its orbital is on one Ru, with 16% in all on two N nearby. The Ru's 4 bonds to N, of 1.95 to 2.01 Å, lengthen by 0.05 Å.", "At a charge of 0 the defect can capture a hole from the valence-band top, which frees 2.36 eV. The atoms then move, by 1.6 amu^½ Å in mass-weighted distance, and give 0.55 eV to phonons, so the emission peaks at 1.81 eV. Of that relaxation, 0.17 eV is the correction for the cell's size, mostly for the ions' polarisation beyond it. The motion and its forces are only those within the cell. By the forces that set off that motion, the phonons' mean energy is 71 meV, and so the Huang–Rhys factor is 7.7. That makes the band 0.47 eV wide at half its height in the cold, and 0.50 eV at 300 K. The two states' parabolas cross 1.5 eV up, which is the classical barrier to capture without light. Any error in HSE06's gap passes into these energies. Stiff modes rule the phonons' mean energy, so the Huang–Rhys factor is a lower bound. This isn't the light of a transition within Ru's own d or f shells, which wasn't calculated. In our tests of an earlier version of this method in GaN, emission peaks were 0.15 to 0.9 eV too low, or 4 to 26% of its gap.", "Where Ru has a partly filled d or f shell, its levels are less sure, since r²SCAN misplaces such a shell. That near the valence-band top, and at so high a charge, (+3/+2) may not lie in the gap at all, given the error of the correction for the cell's size.", "With the Fermi level at the valence-band top, the formation energy is 16.75 eV at a charge of −3. By these runs that charge is never stable, and in a larger cell the defect may not keep it.", "N₂ is taken as no richer than at 1000 K and 1 bar, and all else is at 0 K.", "The size correction reaches 2.0 eV in the first supercell, so the energy at a charge of +3 is less sure. The level (+3/+2) lies inside r²SCAN's own valence band, and would leave the gap if it moved with that edge to HSE06's. HSE06 often makes so wide a gap too narrow, by a few tenths of an eV or, in the widest, by over 2 eV, so levels may lie further from one edge or both than is given, and one just inside the true gap may be missed. The edges' error also passes into the formation energies of charged states, and of those with a shallow or localised carrier.", "The chemical potentials rest on energies at 0 K in r²SCAN, by our DFT code, of the elements, the host and any competing phases, each relaxed within its symmetry and searched for lower magnetic states in small cells. Those phases were picked from lists of known and predicted crystals by earlier calculations and learned potentials' estimates, so one may have been missed. Unmeasured cells that seem to be only the host with a little of the guest weren't counted."], "on HSE06": ["Our DFT code then relaxed the perfect cell and ten of the defect's structures in HSE06, on the same lattice. The perfect cell's atoms hardly moved. The valence-band top and the gap of 3.21 eV are HSE06's by our DFT code for the crystal's own cell, whose atoms were relaxed likewise, but on a k-mesh and with its symmetry kept. That hardly changed the gap.", "At each structure's end our DFT code searched for a lower electronic state, with the net spin free. The atoms were held in that search, so it can miss a state that is lower only once they have moved. For the states that count it found none more than 0.03 eV lower.", "With r²SCAN, VASP also relaxed the states that are stable or nearly so in a larger supercell, of 140 atoms whose images lie 12.2 Å apart, and corrected them likewise. That changed their energies by −0.04 eV at +3, +0.12 eV at +2, +0.13 eV at +1, +0.18 eV at 0 and −0.02 eV at −1. HSE06 wasn't run in that cell, and its energies at those charges are given the same changes. A still larger cell might move a level by up to as much again, either way. Any other charge takes the change of the nearest one that was repeated without a trapped carrier. Where its own electron is spread and not trapped, that state takes the change of the one without it.", "As the Fermi level rises through the gap, the defect's charge goes from +2 to +1, then 0, then −1. (+2/+1) lies 0.49 eV above the valence-band top and 2.72 eV below the conduction-band bottom. (+1/0) lies 2.47 eV above the valence-band top and 0.75 eV below the conduction-band bottom. (0/−1) lies 2.92 eV above the valence-band top and 0.30 eV below the conduction-band bottom.", "Counting from the valence-band top, the study from r²SCAN's energies, in the same gap, has (+3/+2) at 0.15 eV; (+2/+1) at 0.71 eV; (+1/0) at 2.36 eV. That study's energy at a charge of 0 isn't plain r²SCAN's, whose self-interaction tends to spread a carrier. The trapped electron's energy is taken from its orbital, as calculated in the same structure without that carrier.", "At a charge of −1, with four unpaired electrons and 73% of the atoms' spin on one Ru, it has 4 N at 2.12 to 2.15 Å, where Ga had 4 N at 1.95 Å. At a charge of 0, with one unpaired electron and 67% of the atoms' spin on one Ru, it has 4 N at 1.99 to 2.04 Å, where Ga had 4 N at 1.95 Å. At a charge of +1, it has 4 N at 1.92 to 1.98 Å, where Ga had 4 N at 1.95 Å. At a charge of +2, with one unpaired electron and 62% of the atoms' spin on one Ru, it has 4 N at 1.88 to 1.93 Å, where Ga had 4 N at 1.95 Å.", "The defect's own relaxation in HSE06 gained 0.06 eV at +3, 0.04 eV at +2, 0.03 eV at +1, 0.01 eV at 0, 0.05 eV at −1, 0.05 eV at −2 and 0.04 eV at −3. With self-interaction taken out, the study in r²SCAN traps an electron 0.86 eV from the conduction-band bottom, at a charge of 0. Methods can differ by half an eV or more on such a carrier, even on one structure.", "At a charge of 0 the defect can capture a hole from the valence-band top, which frees 2.47 eV. The atoms then move, by 1.4 amu^½ Å in mass-weighted distance, and give 0.62 eV to phonons, so the emission peaks at 1.85 eV. Of that relaxation, 0.17 eV is the correction for the cell's size, mostly for the ions' polarisation beyond it. The motion and its forces are only those within the cell. By the forces that set off that motion, the phonons' mean energy is 74 meV, and so the Huang–Rhys factor is 8.3. That makes the band 0.50 eV wide at half its height in the cold, and 0.53 eV at 300 K. The two states' parabolas cross 1.4 eV up, which is the classical barrier to capture without light. Any error in HSE06's gap passes into these energies. Stiff modes rule the phonons' mean energy, so the Huang–Rhys factor is a lower bound. This isn't the light of a transition within Ru's own d or f shells, which wasn't calculated. This hybrid's light, as it's calculated here, wasn't checked against measurement.", "Where Ru has a partly filled d or f shell, its levels are less sure, since its starting structures and spins come from semilocal functionals, and a hybrid too can misplace such a shell.", "No starting structure put a second electron into the first one's distortion, so a state with two may lie lower than any here, which would deepen its level or add one.", "HSE06 often makes so wide a gap too narrow, by a few tenths of an eV or, in the widest, by over 2 eV, so levels may lie further from one edge or both than is given, and one just inside the true gap may be missed."], "on DD-RSH-CAM": ["Our DFT code then relaxed the perfect cell and eleven of the defect's structures in DD-RSH-CAM, on the same lattice. The perfect cell's atoms hardly moved. The valence-band top and the gap of 3.63 eV are DD-RSH-CAM's by our DFT code for the crystal's own cell, whose atoms were relaxed likewise, but on a k-mesh and with its symmetry kept. That hardly changed the gap. DD-RSH-CAM's share of exact exchange falls from 100% at short range to 18% at long range, which is the inverse of the crystal's electronic permittivity, and is half way between at 0.3 Å.", "At each structure's end our DFT code searched for a lower electronic state, with the net spin free. The atoms were held in that search, so it can miss a state that is lower only once they have moved. For the states that count it found none more than 0.03 eV lower.", "With r²SCAN, VASP also relaxed the states that are stable or nearly so in a larger supercell, of 140 atoms whose images lie 12.2 Å apart, and corrected them likewise. That changed their energies by −0.04 eV at +3, +0.12 eV at +2, +0.13 eV at +1, +0.18 eV at 0 and −0.02 eV at −1. DD-RSH-CAM wasn't run in that cell, and its energies at those charges are given the same changes. A still larger cell might move a level by up to as much again, either way. Any other charge takes the change of the nearest one that was repeated without a trapped carrier. Where its own electron is spread and not trapped, that state takes the change of the one without it.", "As the Fermi level rises through the gap, the defect's charge goes from +3 to +2, then +1, then 0, then −1. (+3/+2) lies 0.20 eV above the valence-band top and 3.43 eV below the conduction-band bottom. (+2/+1) lies 0.76 eV above the valence-band top and 2.88 eV below the conduction-band bottom. (+1/0) lies 2.77 eV above the valence-band top and 0.87 eV below the conduction-band bottom. (0/−1) lies 3.01 eV above the valence-band top and 0.62 eV below the conduction-band bottom.", "Counting from the valence-band top, the study from r²SCAN's energies, in HSE06's gap of 3.2 eV, has (+3/+2) at 0.15 eV; (+2/+1) at 0.71 eV; (+1/0) at 2.36 eV. That puts (+3/+2) 3.07 eV, (+2/+1) 2.50 eV and (+1/0) 0.86 eV below HSE06's conduction-band bottom. That study's energy at a charge of 0 isn't plain r²SCAN's, whose self-interaction tends to spread a carrier. The trapped electron's energy is taken from its orbital, as calculated in the same structure without that carrier.", "At a charge of −1, with four unpaired electrons and 76% of the atoms' spin on one Ru, it has 4 N at 2.10 to 2.18 Å, where Ga had 4 N at 1.95 Å. At a charge of 0, with one unpaired electron and 71% of the atoms' spin on one Ru, it has 4 N at 1.98 to 2.03 Å, where Ga had 4 N at 1.95 Å. At a charge of +1, it has 4 N at 1.92 to 1.98 Å, where Ga had 4 N at 1.95 Å. At a charge of +2, with one unpaired electron and 66% of the atoms' spin on one Ru, it has 4 N at 1.87 to 1.92 Å, where Ga had 4 N at 1.95 Å. At a charge of +3, with two unpaired electrons and 59% of the atoms' spin on one Ru, it has 4 N at 1.85 Å, where Ga had 4 N at 1.95 Å.", "The defect's own relaxation in DD-RSH-CAM gained 0.10 eV at +3, 0.06 eV at +2, 0.04 eV at +1, 0.02 eV at 0, 0.06 eV at −1, 0.09 eV at −2 and 0.06 eV at −3. With self-interaction taken out, the study in r²SCAN traps an electron 0.86 eV from the conduction-band bottom, at a charge of 0. Methods can differ by half an eV or more on such a carrier, even on one structure.", "At a charge of 0 the defect can capture a hole from the valence-band top, which frees 2.77 eV. The atoms then move, by 1.5 amu^½ Å in mass-weighted distance, and give 0.66 eV to phonons, so the emission peaks at 2.11 eV. Of that relaxation, 0.17 eV is the correction for the cell's size, mostly for the ions' polarisation beyond it. The motion and its forces are only those within the cell. By the forces that set off that motion, the phonons' mean energy is 75 meV, and so the Huang–Rhys factor is 8.8. That makes the band 0.52 eV wide at half its height in the cold, and 0.55 eV at 300 K. The two states' parabolas cross 1.7 eV up, which is the classical barrier to capture without light. Any error in DD-RSH-CAM's gap passes into these energies. Stiff modes rule the phonons' mean energy, so the Huang–Rhys factor is a lower bound. This isn't the light of a transition within Ru's own d or f shells, which wasn't calculated. This hybrid's light, as it's calculated here, wasn't checked against measurement.", "Where Ru has a partly filled d or f shell, its levels are less sure, since its starting structures and spins come from semilocal functionals, and a hybrid too can misplace such a shell. That near the valence-band top, and at so high a charge, (+3/+2) may not lie in the gap at all, given the error of the correction for the cell's size.", "No starting structure put a second electron into the first one's distortion, so a state with two may lie lower than any here, which would deepen its level or add one.", "The charge 0 is stable by only 0.12 eV, which is within this method's error, so it may not be stable at all."]}, "run_times": ["HSE06 single point, with a search for lower states, in our DFT code (72 atoms): 183 s on 8 vCPUs (AMD EPYC).", "HSE06 relaxation, with a search for lower states, in our DFT code (72 atoms): 93 s on 8 vCPUs (AMD EPYC).", "HSE06 band edges of the host in our DFT code (4 atoms): 6 s on 16 vCPUs (AMD EPYC).", "HSE06 relaxation of the host's own cell in our DFT code (4 atoms): 14 s on 8 vCPUs (Intel Xeon).", "HSE06 band edges of the host in our DFT code (4 atoms): 13 s on 8 vCPUs (AMD EPYC).", "HSE06 relaxation, with a search for lower states, in our DFT code, 10 runs (72 atoms): 17 to 45 s each on one H200.", "DD-RSH-CAM single point, with a search for lower states, in our DFT code (72 atoms): 326 s on 8 vCPUs (AMD EPYC).", "DD-RSH-CAM relaxation, with a search for lower states, in our DFT code (72 atoms): 157 s on 8 vCPUs (AMD EPYC).", "DD-RSH-CAM band edges of the host in our DFT code (4 atoms): 7 s on 16 vCPUs (AMD EPYC).", "DD-RSH-CAM relaxation of the host's own cell in our DFT code (4 atoms): 15 s on 8 vCPUs (AMD EPYC).", "DD-RSH-CAM band edges of the host in our DFT code (4 atoms): 21 s on 8 vCPUs (Intel Xeon).", "DD-RSH-CAM relaxation, with a search for lower states, in our DFT code, 11 runs (72 atoms): 29 to 105 s each on one H200.", "HSE06 single point, with a search for lower states, in our DFT code (72 atoms): 13 s on one H200.", "DD-RSH-CAM single point, with a search for lower states, in our DFT code (72 atoms): 12 s on one H200.", "HSE06 single point of a reference in our DFT code, 2 runs (2 to 4 atoms): 31 to 38 s each on 8 vCPUs (AMD EPYC).", "r²SCAN single point, with a search for lower states, in our DFT code, 5 runs (72 atoms): 39 to 226 s each on 8 vCPUs (AMD EPYC, Intel Xeon).", "r²SCAN single point of a reference in our DFT code, 2 runs (2 to 4 atoms): 4 to 7 s each on 8 vCPUs (AMD EPYC).", "G₀W₀ of the host in our DFT code (4 atoms): 4 s on 32 vCPUs (AMD EPYC).", "G₀W₀ of a doped supercell in our DFT code (72 atoms): 40 s on 16 vCPUs (AMD EPYC)."]}